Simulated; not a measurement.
{"formula": "Cs2Ca2Si3O9", "space_group": "Pc", "property": "spin–orbit splittings at the band edges", "method": {"name": "r²SCAN with spin–orbit coupling", "program": "dft", "known_error": "In our tests on 11 semiconductors with no atom heavier than tellurium, r²SCAN's split-off energies were typically 5% under the measured ones (in Carrier and Wei, arXiv:cond-mat/0403409), while its gaps are usually too narrow, and its spin splittings have had only one test against measurement (Sakano et al., arXiv:1205.3005)."}, "notes": ["The bands, and so the gap, were made self-consistent with spin–orbit coupling, with no atom moved.", "Coordinates of k are in the reciprocal axes of the conventional cell.", "The remaining notes are on the crystal's structure and ground state.", "The gap in r²SCAN is typically 20 to 30% too narrow, by our tests."], "values": {"r²SCAN_gap_without_the_coupling_eV": 5.0, "r²SCAN_gap_with_the_coupling_eV": 5.0, "valence_top_at": "near k = (0, 0.5, 0.33)", "conduction_bottom_at": "Γ", "valence_spin_splitting_meV": 2, "valence_spin_splitting_coefficient_α_eV_Å": "under 0.05", "conduction_spin_splitting_meV": 0, "conduction_spin_splitting_coefficient_α_eV_Å": "under 0.05"}, "structure": {"cell": {"a": 6.654, "b": 7.52, "c": 12.297, "beta": 119.56}, "sites": [["Cs", "2a", 0, 0.1031, 0], ["Cs", "2a", 0.3901, 0.1591, 0.3739], ["Ca", "2a", 0.4391, 0.3376, 0.689], ["Ca", "2a", 0.9133, 0.4371, 0.4161], ["Si", "2a", 0.4398, 0.3572, 0.9569], ["Si", "2a", 0.6808, 0.0785, 0.1832], ["Si", "2a", 0.9866, 0.2546, 0.7175], ["O", "2a", 0.039, 0.3258, 0.611], ["O", "2a", 0.2422, 0.2266, 0.8459], ["O", "2a", 0.3134, 0.4907, 0.0071], ["O", "2a", 0.4656, 0.0446, 0.6588], ["O", "2a", 0.5737, 0.4498, 0.8925], ["O", "2a", 0.6109, 0.2124, 0.0626], ["O", "2a", 0.7937, 0.1868, 0.3118], ["O", "2a", 0.8251, 0.3704, 0.7525], ["O", "2a", 0.8855, 0.0486, 0.6819]], "relaxed_in": "r²SCAN", "starting_structure": "a guess, made by putting other elements into another crystal's structure, and relaxing or resizing it with learned potentials"}, "ground_state": {"method": "r²SCAN", "program": "dft", "energy_above_hull_meV_per_atom": 0, "magnetic_order": "none"}, "notes_on_the_results": {"notes": ["Without the coupling, neither edge is a threefold level that lies clear of the other bands, so no split-off energy is given.", "Spins at the valence edge: the band's two branches lie 1.5 meV apart. The edge lies 0.098 Å⁻¹ from the zone-boundary point k = (0, 0.5, 0.5), where time reversal makes them meet, and under 1 meV higher than the band there. Near that point they have no splitting that is linear in k, or one with a coefficient under 0.05 eV Å. The fit gives about 0.011, which is too small to be resolved here.", "Spins at the conduction edge: the band's two branches lie within 1 meV of each other. Near Γ they have no splitting that is linear in k, or one with a coefficient under 0.05 eV Å. The fit gives about 0.015, which is too small to be resolved here."]}, "run_times": {"this_property": ["r²SCAN+SOC single point with band energies (32 atoms, 24 k-points, with a search for the band edges over many further k-points): 4.2 min on 16 vCPUs (Intel Xeon)."]}}